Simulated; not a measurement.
{"formula": "SrCo3(PO4)3", "space_group": "Imma", "property": "lattice thermal conductivity", "of": {"temperature_K": 600}, "method": {"name": "the phonons' Boltzmann equation with three-phonon, four-phonon and isotope scattering but none by spins, and wave-like tunnelling between branches, on forces from r²SCAN+U", "program": "The DFT code, phono3py 4.13 and FourPhonon 1.3, with our own scripts for the force constants", "known_error": "In our test of r²SCAN near 300 K on 44 crystals that are bonded in three dimensions, it lay typically 13% above single crystals' measured values and 50% above polycrystals', and one in ten was off by a factor of 2. None of those was a metal or a magnet, or held hydrogen."}, "notes": ["The crystal is taken as perfectly ordered, and any mixing of its elements on one kind of site, as in a solid solution, would usually lower the conductivity, and greatly if their masses differ widely.", "The conductivity is a mean over directions, for the perfect lattice as it is at 0 K, whether or not that survives to this temperature.", "The forces are those of the antiferromagnetic state that was calculated, at 0 K. Heat that the spins carry is left out, and so is their scattering of phonons. That scattering would lower the lattice's part, above all where the spins are disordered. In our test at 300 K, MnF₂, MnO and MnTe, and NiO and Fe₂O₃ with a U, came out at 0.7 to 1.4 times their measured conductivities, but Cr₂O₃ at 3.4 times.", "The strongest bonds set the cubic forces' share, which says little of a loosely held atom.", "The carriers' medians are weighted by the heat that each mode carries, and that of the free path needn't be the product of the other two. These medians follow whichever modes still carry the heat, so more scattering can raise them.", "Branches are counted from the lowest at each wavevector.", "The phonons' mesh has 126 wavevectors, and a listed mode's share of the heat is that of all its equivalent wavevectors together. The modes nearest Γ also stand for the longer waves that the mesh misses, so their shares, and those of the lowest frequencies, depend on the mesh.", "Tunnelling between branches is in the conductivity, and is left out of the shares of the heat and of the medians.", "An element's sites are numbered in the order in which the structure lists them.", "The heat capacity and the diffusivity too are the vibrations' alone.", "Wavevectors q are in the reciprocal axes of the conventional cell.", "The remaining notes are on the crystal's structure and ground state.", "In our tests on oxides, the gap in r²SCAN with a U missed measured ones by 0.5 eV on average, and was about as often too wide as too narrow.", "r²SCAN+U can choose the wrong magnetic order, or give one to a crystal that really has none."], "caution": "Some of these results are doubtful; see the notes after them.", "values": {"conductivity_W_per_m_K": 2.3, "conductivity_by_axis_W_per_m_K": {"a": 2.1, "b": 2.1, "c": 2.7}, "isotopically_pure_conductivity_W_per_m_K": 2.3, "conductivity_in_100_nm_grains_W_per_m_K": 1.9, "conductivity_by_axis_within_one_100_nm_grain_W_per_m_K": {"a": 1.9, "b": 1.6, "c": 2.2}, "frequency_below_which_heat_is_carried_in_100_nm_grains_cm-1": {"50%": 75, "90%": 338}, "percent_of_heat_by_the_lowest_three_branches_in_100_nm_grains": 58, "lattice_thermal_diffusivity_mm2_per_s": 0.75, "isochoric_heat_capacity_MJ_per_m3_K": 3.07, "heat_carriers": {"median_free_path_nm": 18, "median_speed_km_per_s": 3.2, "median_lifetime_ps": 3.6, "percent_of_heat_capacity_that_carries_half_the_heat": 0.44}, "frequency_below_which_heat_is_carried_cm-1": {"50%": 63, "90%": 235}, "percent_of_heat_by_frequency_cm-1": {"0 to 100": 71, "100 to 200": 17, "200 to 300": 4, "300 to 400": 2, "400 to 500": 1, "500 to 600": 1, "over 600": 4}, "percent_of_heat_by_branch": {"1": 33, "2": 19, "3": 15, "4": 2, "5": 2, "6": 2, "7 to 114": 28}, "modes_that_carry_the_most_heat": [{"branch": 1, "at": "q = (0, 1/3, 0)", "equivalent_wavevectors": 2, "frequency_cm-1": 29, "speed_km_per_s": 3.4, "lifetime_ps": 38, "percent_of_heat": 6.0}, {"branch": 1, "at": "q = (0, 0, 1/7)", "equivalent_wavevectors": 2, "frequency_cm-1": 25, "speed_km_per_s": 3.4, "lifetime_ps": 47, "percent_of_heat": 5.9}, {"branch": 2, "at": "q = (0, 0, 1/7)", "equivalent_wavevectors": 2, "frequency_cm-1": 27, "speed_km_per_s": 3.6, "lifetime_ps": 28, "percent_of_heat": 4.1}, {"branch": 3, "at": "q = (0, 1/3, 0)", "equivalent_wavevectors": 2, "frequency_cm-1": 58, "speed_km_per_s": 6.4, "lifetime_ps": 6.9, "percent_of_heat": 3.9}, {"branch": 1, "at": "q = (1/3, 1/3, 1/7)", "equivalent_wavevectors": 8, "frequency_cm-1": 56, "speed_km_per_s": 3.2, "lifetime_ps": 6.0, "percent_of_heat": 3.0}, {"branch": 3, "at": "q = (1/3, 0, 0)", "equivalent_wavevectors": 2, "frequency_cm-1": 75, "speed_km_per_s": 6.0, "lifetime_ps": 4.3, "percent_of_heat": 3.0}, {"branch": 1, "at": "q = (1/3, 1/3, 0)", "equivalent_wavevectors": 4, "frequency_cm-1": 46, "speed_km_per_s": 3.1, "lifetime_ps": 11, "percent_of_heat": 2.9}, {"branch": 3, "at": "q = (0, 1/3, 1/7)", "equivalent_wavevectors": 4, "frequency_cm-1": 72, "speed_km_per_s": 5.8, "lifetime_ps": 3.5, "percent_of_heat": 2.8}], "heat_capacity_weighted_anharmonic_linewidth_percent_of_frequency": 3.5, "cubic_forces_at_classical_thermal_displacements_percent_of_harmonic": 19, "four_phonon_percent_of_heat_carrying_phonons_scattering": 9, "tunnelling_percent_of_conductivity": 22}, "structure": {"cell": {"a": 10.361, "b": 13.278, "c": 6.549}, "sites": [["Sr", "4e", 0, 0.25, 0.4054], ["Co", "4a", 0, 0, 0], ["Co", "8g", 0.25, 0.6328, 0.25], ["P", "4e", 0, 0.25, 0.914], ["P", "8g", 0.25, 0.072, 0.25], ["O", "8h", 0, 0.1564, 0.0501], ["O", "8i", 0.1177, 0.25, 0.7676], ["O", "16j", 0.1385, 0.0052, 0.798], ["O", "16j", 0.209, 0.1354, 0.4322]], "relaxed_in": "r²SCAN+U (U = 2.3 eV on Co)", "starting_structure": "a guess, made by putting other elements into another crystal's structure, and relaxing or resizing it with learned potentials"}, "ground_state": {"method": "r²SCAN+U", "program": "dft", "energy_above_hull_meV_per_atom": 0, "magnetic_order": "antiferromagnetic", "kind_of_order_is_decided_in_this_method": false}, "notes_on_the_results": {"notes": ["Those differ slightly, which adds to the error of any difference between the runs, and can by itself fail a check.", "The force constants were fitted to the forces in 20 randomly displaced supercells, without the long-range forces of Born charges, which couldn't be calculated.", "The conductivity would be 9% higher without four-phonon scattering, and 1% higher in the relaxation-time approximation.", "Our own correction for the longest sound waves, which phono3py's mesh samples poorly, gives 15% of the conductivity.", "The grains' walls are taken to scatter every phonon. The conductivity in grains includes 0.50 W/(m K) of tunnelling, which was calculated again with the walls' scattering added to the modes' widths. The values by axis within one grain include tunnelling.", "Tunnelling isn't calculated again for the mean values without four-phonon scattering and with one isotope of each element, but is held at 0.50 W/(m K).", "By the fitted force constants, the lowest optical mode at Γ is 84 cm⁻¹, moving the atoms mostly along b, with 79% of its kinetic energy on Sr and 14% on Co (14% on Co2); and the lowest mode of the waves that double the cell, at q = (1/2, 1/2, 0), is 64 cm⁻¹, moving the atoms mostly along c, with 31% of its kinetic energy on O (12% on O4), 31% on Co (25% on Co2), 24% on Sr and 15% on P (11% on P2). A mode can be low because its atoms are heavy, so these shares needn't show which atom is held most loosely.", "A separate calculation of its harmonic spectrum, by frozen waves, found no imaginary mode at its own wavevectors."]}, "run_times": {"this_property": ["Drawing of randomly displaced supercells: 5 s on 4 vCPUs (AMD EPYC).", "r²SCAN+U single point, 16 runs (spin-polarised): from 1.9 min (304 atoms, 1 k-point) to 30 min (304 atoms, 2 k-points) on 16 vCPUs, summing to 2.1 h.", "r²SCAN+U single point, 2 runs (380 atoms, 2×2×2 k-mesh, spin-polarised): 32 to 47 min each on 32 vCPUs (Intel Xeon).", "r²SCAN+U single point, 5 runs (spin-polarised): from 44 min (228 atoms, 4 k-points) to 2.5 h (380 atoms, 2 k-points) on 32 vCPUs (Intel Xeon), summing to 8.6 h.", "r²SCAN+U single point (380 atoms, 1 k-point, spin-polarised): 63 min on 16 vCPUs (AMD EPYC).", "PBEsol+U single point, 4 runs (76 atoms, spin-polarised): from 14 s (12 k-points) to 77 s (64 k-points) on 16 vCPUs, summing to 3.1 min.", "PBEsol+U search for the lowest filling of the orbitals (76 atoms, 4 k-points, spin-polarised, light settings): 2.7 min on 16 vCPUs (AMD EPYC).", "PBEsol+U relaxation (76 atoms, 24 k-points, spin-polarised, 6 steps): 42 s on 16 vCPUs (AMD EPYC).", "PBEsol+U single point with band energies, 2 runs (76 atoms, 54 k-points, spin-polarised): 38 s (bands at 9 k-points) and 80 s (bands at 53 k-points) on 16 vCPUs (AMD EPYC).", "phono3py and FourPhonon, phonon Boltzmann transport with three-phonon scattering and randomly sampled four-phonon processes, after a fit of force constants to given forces (38 atoms, 126 three-phonon q-points): 8.2 min on 16 vCPUs (AMD EPYC).", "Together these used 371 vCPU-hours."]}}